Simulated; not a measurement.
{"formula": "CaSiF6", "space_group": "Fm-3m", "property": "elastic stiffness", "method": {"name": "r²SCAN, from the stresses under strains of about 1% with the atoms relaxed, at 0 K", "program": "dft", "known_error": "In our tests of r²SCAN on semiconductors and insulators without moments, the bulk modulus was typically 6% from the measured one (167 crystals), and the shear modulus 4%, mostly too high (57)."}, "notes": ["The constants are the independent ones, in Voigt's notation.", "The first three moduli are a polycrystal's, as Hill's means of Reuss's and Voigt's bounds, and they give the sound speeds and the Debye temperature. The hydrostatic bulk modulus is a single crystal's, in the limit of zero pressure. The minimum conductivity is Cahill's estimate of what vibrations alone would carry in the same solid fully disordered, at high temperature, and isn't the crystal's.", "An elastically stable crystal can still have unstable vibrations.", "The remaining notes are on the crystal's structure and ground state.", "The gap of a halide in r²SCAN is typically 25 to 35% too narrow, by our tests."], "caution": "Some of these results are doubtful; see the notes after them.", "values": {"bulk_modulus_GPa": 70.0, "shear_modulus_GPa": 29.0, "young_modulus_GPa": 76.5, "poisson_ratio": 0.32, "elastically_stable": true, "elastic_constants_GPa": {"C11": 181, "C12": 14.4, "C44": 11.6}, "density_g_per_cm3": 2.49, "hydrostatic_bulk_modulus_GPa": 70.0, "bulk_modulus_bounds_GPa": [70.0, 70.0], "shear_modulus_bounds_GPa": [17.8, 40.3], "universal_anisotropy_index": 6.4, "bulk_over_shear_modulus": 2.41, "young_moduli_along_x_y_z_GPa": [179, 179, 179], "linear_compressibilities_along_x_y_z_per_TPa": [4.76, 4.76, 4.76], "longitudinal_sound_speed_km_per_s": 6.61, "transverse_sound_speed_km_per_s": 3.42, "mean_sound_speed_km_per_s": 3.83, "debye_temperature_K": 460, "minimum_lattice_thermal_conductivity_W_per_m_K": 1.2}, "measured": ["Measured on CaSiF6 (phase not stated): density 2.66 g/cm³ (291 K).", "Measured on CaSiF6 (tetragonal): density 2.662 g/cm³.", "Measured on CaSiF6 (phase not stated): density 2.662 g/cm³ (290.7 K)."], "structure": {"cell": {"a": 7.866}, "sites": [["Ca", "4a", 0, 0, 0], ["Si", "4b", 0.5, 0.5, 0.5], ["F", "24e", 0.2851, 0, 0]], "relaxed_in": "r²SCAN", "starting_structure": "a calculated one, made by putting other elements into a structure from the Materials Project or the Crystallography Open Database and relaxing it with the learned potential PET-OMat"}, "ground_state": {"method": "r²SCAN", "program": "dft", "energy_above_hull_meV_per_atom": 0, "magnetic_order": "none"}, "notes_on_the_results": {"notes": ["The crystal is so anisotropic that its polycrystal's shear modulus, and what follows from that, is only a rough guide."]}, "run_times": {"this_property": ["r²SCAN relaxation in a fixed cell for the elastic constants, 2 runs (8 atoms, 6×6×6 k-mesh): 11 s (3 steps) and 15 s (4 steps) on 4 vCPUs (AMD EPYC)."]}}